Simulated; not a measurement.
{"formula": "CaAgSb", "space_group": "P6_3mc", "property": "infrared spectrum", "method": {"name": "r²SCAN+rVV10, from the harmonic vibrations at Γ and the Born charges, with the response to a field in r²SCAN", "program": "dft", "known_error": "In our tests of r²SCAN on 200 measured infrared and Raman lines of 41 crystals, half of the frequencies were within 1.6% and nine in ten within 7%, soft ones worst, but no intensity was compared with a measurement."}, "notes": ["By symmetry, the optical modes are 3E2, seen in Raman spectra alone; 2A1 + 2E1, seen in both Raman and infrared spectra; and 3B1, seen in neither.", "Only a few kinds of bond are examined in naming a mode's motion, so it may also stretch others.", "The lines are at their harmonic, transverse frequencies. Stability away from Γ wasn't calculated. Intensities are areas, averaged over directions and for a mole of the formula as it's written. A relative one has the largest as 100, and is null where symmetry forbids the line. Brackets give the direction of the field that is absorbed. Only the main shares of the kinetic energy are given.", "The values leave out spin–orbit coupling.", "The remaining notes are on the crystal's structure and ground state.", "With spin–orbit coupling a gap in r²SCAN+rVV10 is usually too narrow, so it needn't be nearer the real one than the gap without."], "caution": "The crystal's structure or ground state is in some doubt; see the notes after the results.", "structure": {"cell": {"a": 4.718, "c": 7.642}, "sites": [["Ca", "2a", 0, 0, 0], ["Ag", "2b", "1/3", "2/3", 0.1928], ["Sb", "2b", "1/3", "2/3", 0.7847]], "relaxed_in": "r²SCAN+rVV10", "starting_structure": "a calculated one from the Open Quantum Materials Database"}, "values": {"infrared_active_lines": 4, "strongest_line_cm-1": 173, "its_intensity_km_per_mol": 376, "total_intensity_km_per_mol": 584, "highest_polar_longitudinal_frequency_cm-1": 199, "lines": [{"frequency_cm-1": 68, "symmetry": "B1", "relative_intensity": null, "raman_active": false, "kinetic_energy": "Ag 100%", "motion": "stretches Ag–Sb"}, {"frequency_cm-1": 72, "symmetry": "E2", "relative_intensity": null, "raman_active": true, "kinetic_energy": "Ag 62%, Sb 38%"}, {"frequency_cm-1": 75, "symmetry": "A1 (∥ c)", "relative_intensity": 10, "raman_active": true, "kinetic_energy": "Ag 58%, Sb 39%", "motion": "stretches Ag–Sb"}, {"frequency_cm-1": 115, "symmetry": "B1", "relative_intensity": null, "raman_active": false, "kinetic_energy": "Sb 100%"}, {"frequency_cm-1": 124, "symmetry": "E2", "relative_intensity": null, "raman_active": true, "kinetic_energy": "Sb 41%, Ca 39%, Ag 20%", "motion": "stretches Ag–Sb"}, {"frequency_cm-1": 139, "symmetry": "E1 (⊥ c)", "relative_intensity": 4, "raman_active": true, "kinetic_energy": "Ag 60%, Sb 33%", "motion": "stretches Ag–Sb"}, {"frequency_cm-1": 148, "symmetry": "A1 (∥ c)", "relative_intensity": 41, "raman_active": true, "kinetic_energy": "Ca 82%, Sb 16%"}, {"frequency_cm-1": 173, "symmetry": "E1 (⊥ c)", "relative_intensity": 100, "raman_active": true, "kinetic_energy": "Ca 78%, Sb 22%"}, {"frequency_cm-1": 173, "symmetry": "E2", "relative_intensity": null, "raman_active": true, "kinetic_energy": "Ca 61%, Sb 22%, Ag 18%"}, {"frequency_cm-1": 223, "symmetry": "B1", "relative_intensity": null, "raman_active": false, "kinetic_energy": "Ca 100%"}]}, "ground_state": {"method": "r²SCAN+rVV10", "program": "dft", "energy_above_hull_meV_per_atom": 6, "magnetic_order": "none"}, "notes_on_the_results": {"notes": ["The Born charges, as means over directions and each element's atoms, are 2.23 for Ca, 0.70 for Ag and −2.93 for Sb.", "The remaining notes are on the crystal's structure and ground state.", "The crystal lies 6 meV per atom above another structure of this formula, one built by analogy with a form of CaAgAs, in space group P-62m.", "In r²SCAN+rVV10, a gap as narrow as this crystal's is often half the real one, or less."]}, "run_times": {"this_property": ["r²SCAN+rVV10 finite-difference Γ-point phonons with their ground state (6 atoms, 196 k-points): 18 s on 16 vCPUs (AMD EPYC).", "r²SCAN DFPT permittivity and Born charges with their ground state (6 atoms, 196 k-points, 2,025-point k-mesh for the density and further k-points of its own for the field's response): 3.0 min on 4 vCPUs (AMD EPYC).", "Together these used 17 vCPU-minutes."]}}